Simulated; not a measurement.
{"formula": "InTaO4", "space_group": "P2/c", "property": "point defect", "of": {"defect": "interstitial In"}, "method": {"name": "r²SCAN supercell at one k-point, searched from several starting structures in PBEsol, relaxed in VASP, given its energies by single points in our DFT code, corrected for its size, and set against HSE06's band edges", "program": "VASP 6.6.1 for the supercells' structures, with our DFT code for their energies, our DFT code for the band edges and the permittivity, and pydefect 0.10.1 for the correction", "known_error": "This sort of defect wasn't checked systematically, but donors' levels deeper than 0.1 eV were 0.4 eV from measured ones on average, and anion vacancies' 0.6 eV; formation energies were 0.5 eV off for Schottky and Frenkel pairs, nearly all in halides, and a like calculation of neutral oxygen vacancies was 0.8 eV off. All those tests but the oxygen vacancies' had VASP's energies for the supercells, and not our DFT code's. The cells weren't relaxed again in our DFT code, which would usually change the energies only slightly. A capture's relaxation and emission peak are more sensitive to that."}, "notes": ["Charges from +3 to +1 were calculated, in a supercell of 96 atoms whose images lie 11.3 Å apart. There, at one mean-value k-point, away from Γ, VASP relaxed six defect structures with PBEsol, and then, with r²SCAN, the best at each charge that the defect held. A relaxation stops, often at its first step in the second functional, once it is predicted to gain under 4 meV more in the first or 8 meV in the second, and that gain is counted. One that runs out of steps may have up to 50 meV left. The size correction (after Kumagai and Oba) uses a static permittivity of 15 to 21 by axis.", "The remaining notes are on the crystal's structure and ground state.", "In a wide-gap oxide of Ti, V, Nb, Ta, Mo or W, the gap in r²SCAN is typically 0 to 15% below the measured edge of absorption, by our tests."], "caution": "Some of these results are doubtful; see the notes after them.", "values": {"host_band_gap_eV": 5.3, "stable_charges": [3, 1], "further_charges_may_be_stable": true, "transition_levels": [{"charges": "+3/+1", "above_valence_band_eV": 3.85, "below_conduction_band_eV": 1.45}], "formation_energy_with_fermi_level_at_valence_band_top_eV": {"+3": -6.47, "+2": -2.32, "+1": 1.24}, "formation_energy_with_fermi_level_in_mid_gap_eV": 1.48, "growth_for_these_energies": {"favours_the_defect": "most", "chemical_potentials_from_elements_at_0_K_eV": {"In": 0.0}, "in_equilibrium_with": ["elemental In"]}, "opposite_growth": {"chemical_potentials_from_elements_at_0_K_eV": {"In": -3.33}, "in_equilibrium_with": ["O₂ gas at 1000 K and 1 bar", "solid Ta₂O₅ (structure by analogy)"], "adds_to_formation_energy_eV": 3.33}, "capture_of_a_carrier": {"charge_before": 1, "captures": "hole", "zero_phonon_line_eV": 3.55, "relaxation_energy_eV": 1.1, "mean_phonon_energy_meV": 61, "huang_rhys_factor": 18.0, "classical_barrier_to_nonradiative_capture_eV": 1.36, "emission_peak_if_radiative_eV": 2.45, "emission_width_at_300_K_eV": 0.67}}, "structure": {"cell": {"a": 4.842, "b": 5.799, "c": 5.168, "beta": 91.31}, "sites": [["In", "2e", 0, 0.1771, 0.25], ["Ta", "2f", 0.5, 0.6732, 0.25], ["O", "4g", 0.2404, 0.1202, 0.5993], ["O", "4g", 0.2856, 0.397, 0.0633]], "relaxed_in": "r²SCAN", "starting_structure": "a measured one from the Crystallography Open Database"}, "ground_state": {"method": "r²SCAN", "program": "our DFT code", "energy_above_hull_meV_per_atom": 0, "magnetic_order": "none"}, "notes_on_the_results": {"notes": ["Aligned by the mean electrostatic potential, HSE06's valence-band top lies 0.74 eV below r²SCAN's, and its conduction-band bottom 0.31 eV above r²SCAN's, whose gap is 4.25 eV with the supercell's settings. These values leave out spin–orbit coupling, which hardly changes the ground state's gap. Unless it is said below, a deep level stays put while those edges move, so its depth changes by that edge's shift.", "The formation energies and levels are from single points in our DFT code with r²SCAN, at the same k-point, on the structures that VASP relaxed: the perfect cell's and the defect's at charges of +3, +2 and +1. The elements' energies are our DFT code's too, as the chemical potentials are. The structures, the spins, the orbitals that decide which states count, the band masses and the relaxation that follows a capture are VASP's. So are r²SCAN's own gap and band edges above, and the energy by which the perfect crystal traps a carrier, which therefore compares only roughly with the energies here.", "The level (+3/+1) takes more than one electron at once (negative U), and there the charge +2 lies 0.30 eV higher. It isn't known whether the defect can turn negative.", "At a charge of +3, it has 6 O at 2.07 to 2.15 Å. At a charge of +1, it has 6 O at 2.15 to 2.36 Å and 1 In at 2.54 Å.", "At a charge of +1 the defect can capture a hole from the valence-band top, which frees 3.55 eV. The atoms then move, by 3.0 amu^½ Å in mass-weighted distance, and give 1.10 eV to phonons, so the emission peaks at 2.45 eV. Of that relaxation, 0.33 eV is the correction for the cell's size, mostly for the ions' polarisation beyond it. The motion and its forces are only those within the cell. By the forces that set off that motion, the phonons' mean energy is 61 meV, and so the Huang–Rhys factor is 18. That makes the band 0.61 eV wide at half its height in the cold, and 0.67 eV at 300 K. The two states' parabolas cross 1.4 eV up, which is the classical barrier to capture without light. Any error in HSE06's gap passes into these energies. This capture is at the level (+2/+1), 3.55 eV above the valence-band top and 1.75 eV below the conduction-band bottom. That isn't among the levels above, since the state at a charge of +2 misses being stable by 0.30 eV where it comes nearest. In that state, with one unpaired electron and 32% of the atoms' spin on one In, it has 6 O at 2.09 to 2.25 Å. Stiff modes rule the phonons' mean energy, so the Huang–Rhys factor is a lower bound. The hole is taken from its band's edge, though by this method it first traps itself in this crystal, by 0.60 eV, which would lower the zero-phonon line by as much. In our tests in GaN, this method's emission peaks were 0.15 to 0.9 eV too low.", "These further numbers aren't settled. With a calculated band mass of 1.1 free-electron masses, a hydrogen-like model would bind the electron at a charge of 0 by roughly 0.051 eV.", "No charge more negative than +1 was calculated. The defect may rearrange again to take more carriers, so which of those are stable isn't known.", "These numbers aren't settled, and are only for information. With the Fermi level at the valence-band top, the formation energy came out at 6.48 eV or less at a charge of 0. A bound isn't a run's energy, but that of the next charge with a weakly bound carrier added.", "O₂ is taken as no richer than at 1000 K and 1 bar, and all else is at 0 K. With the Fermi level less than 2.16 eV above the valence-band top its energy is below zero, so it would form until it had pushed the Fermi level back.", "The size correction reaches 1.6 eV, so the energy at a charge of +3 is less sure. Each charge's spin was chosen in PBEsol, at a k-point that splits degenerate levels, so a higher one may be the true one. Only its likeliest places were calculated, so a lower one may have been missed. Only the nearest neighbours are listed, so longer bonds may be left out. In such a compound of Ta, HSE06's gap may be too wide as well as too narrow, and the levels' depths err with it. The edges' error also passes into the formation energies of charged states, and of those with a shallow or localised carrier."]}, "run_times": {"this_property": ["Our DFT code, r²SCAN single point, 5 runs: from 6 s (12 atoms, 72 k-points) to 76 s (97 atoms, 1 k-point, spin-polarised, charged cell) on 4 vCPUs, summing to 3.1 min.", "Our DFT code, HSE06 single point with band energies (12 atoms, 36 k-points, bands at 8 k-points): 49 s on 16 vCPUs (AMD EPYC).", "Our DFT code, r²SCAN single point with band energies (12 atoms, 128 k-points, bands at 4 k-points): 11 s on 4 vCPUs (AMD EPYC).", "Our DFT code, r²SCAN DFPT Γ-point phonons, permittivity and Born charges with their ground state (12 atoms, 72 k-points, further k-points of its own for the field's response): 18 s on 16 vCPUs (AMD EPYC).", "pydefect, finite-size charge corrections, 11 runs: 2 to 3 s each on 4 vCPUs (AMD EPYC), summing to 25 s.", "Its runs, timed or not, include those on the perfect crystal, and any on an element, but not those behind its hull of competing phases."]}}